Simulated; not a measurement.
{"formula": "CaRhIr", "space_group": "Imma", "property": "orbital make-up of the electronic states", "method": {"name": "r²SCAN, with Löwdin's projections of the states", "program": "our DFT code", "known_error": "In our tests on 61 crystals, our DFT code and VASP agreed within 0.05 eV on a centre and 1 point on a share nine times in ten, but another choice of orbitals often changes a share by 10 to 60% of itself, and typically moves a centre by 0.1 eV, or by 0.3 for an early metal's d and 0.7 for a metal's p."}, "notes": ["Our DFT code projects the states on free atoms' orbitals, made orthogonal by Löwdin's method, and our own script averages over energy, so counts and shares are approximate.", "A shell's centre is the mean energy of the middle 80% of its filled states, over all its element's atoms, and its marks are the means around their 10% and 90% points. Its count includes its share of the bonds, so a formally empty shell has one too.", "Energies are from the Fermi level, and states are counted down to −12 eV. A shell may have gaps between its marks, so its centre is a mean and needn't be a level. Weight in a distant band can pull a mark far out, and the centre too.", "Densities of states are of both spins, and are converged to about 5%, except beside narrow peaks and in dips. Those at the Fermi level are averaged over about 0.1 eV, so beside a steep edge they take in its tail.", "The rest of the states lies in shells that aren't named, such as most elements' outer s, or in no orbital, as between the atoms. Most metals' empty p shells aren't projected on, so their neighbours' counts and shares take in part of that weight.", "The empty d shell of Ca is projected on for the shares, and not for the counts.", "The d shell of Ca is wide enough to take in part of the neighbours' states, so its weight at the Fermi level can be too high.", "These states are calculated without spin–orbit coupling, which would split Ir 5d."], "values": {"filled_shells": {"Rh 4d": {"electrons_per_atom": 8.5, "centre_eV": -2.22, "lower_mark_eV": -4.3, "upper_mark_eV": -0.5}, "Ir 5d": {"electrons_per_atom": 8.1, "centre_eV": -2.68, "lower_mark_eV": -4.7, "upper_mark_eV": -0.5}}, "states_at_the_fermi_level_per_eV_per_atom": 0.83, "mean_states_per_eV_per_atom_in_ranges_from_the_fermi_level": {"−1.5 to 0 eV": 1.31, "−0.3 to 0 eV": 0.98, "0 to 0.3 eV": 0.71, "0 to 1.5 eV": 0.55}, "shares_at_the_fermi_level_percent": {"Ir 5d": 45, "Rh 4d": 45, "Ca 3d": 3, "the rest": 6}, "states_at_the_fermi_level_per_eV_per_atom_of_its_element": {"Ca 3d": 0.087, "Rh 4d": 1.13, "Ir 5d": 1.14}}, "structure": {"cell": {"a": 5.206, "b": 5.362, "c": 7.6}, "sites": [["Ca", "4e", 0, 0.25, 0.6233], ["Rh", "4a", 0, 0, 0], ["Ir", "4c", 0.25, 0.25, 0.25]], "relaxed_in": "r²SCAN", "starting_structure": "a calculated one from the Alexandria database"}, "ground_state": {"method": "r²SCAN", "program": "our DFT code", "energy_above_hull_meV_per_atom": 3, "magnetic_order": "none"}, "notes_on_the_results": {"notes": ["Within 1.5 eV of the Fermi level the density of states, per eV and atom and averaged over about 0.1 eV, is highest (1.93) at −0.60 eV. Within 1.5 eV of the Fermi level it is lowest (0.36) at +0.95 eV."]}, "run_times": {"this_property": ["Our DFT code, r²SCAN single point with density of states, 2 runs (6 atoms, 10×10×10 k-mesh, 18×18×18 k-mesh for the density of states): 25 to 38 s each on 16 vCPUs (AMD EPYC).", "Of these, the runs added for the analysis of the shells (methods run: r²SCAN) used 10 vCPU-minutes.", "Of these, the runs added for the analysis of the Fermi level (methods run: r²SCAN) used 6.7 vCPU-minutes.", "A calculation may also rest on runs that weren't added for it."]}}